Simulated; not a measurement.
{"formula": "Hf2TiFe3", "space_group": "P4/mmm", "property": "magnetic ground state among collinear orders", "method": {"name": "r²SCAN", "program": "dft", "known_error": "On metals of V to Ni other than oxides and halides in our tests, it told rightly whether a magnet has a net moment or is an antiferromagnet in 82 of 96, made strong magnets' net moments 14% too large on average, and gave moments to 13 of 22 that have no magnetic order. Its competing phases and elements may have used any of our builds. Put on one zero, their energies agreed within 0.13 meV per atom in nine of ten, but about one magnetic run in fifty ended in another state."}, "notes": ["The moments are spins alone, and a site's is that within a sphere whose radius is about 0.4 of its atom's shortest bond.", "A label such as Fe1 counts that element's sites, in the structure's order.", "The values with spin–orbit coupling rest on a further run, with no atom moved and the spins started along c. All the others leave it out.", "The polarisation is averaged over about 0.1 eV.", "Moments that are too large can reverse the polarisation's sign, as they do in iron.", "r²SCAN puts the magnetic metals Cr, Fe and Co too low in energy beside many of their compounds, so one that has been made can seem unstable, most of all where that element is among its competing phases.", "In our tests r²SCAN made most magnetic metals' net moments too large, a few by over half. A weak moment can be several times too large, and even a large one may not be real."], "caution": "Some of these results are doubtful; see the notes after them.", "values": {"magnetic_order": "ferrimagnetic", "kind_of_order_is_decided_in_this_method": false, "net_moment_μB_per_formula_unit": 0.22, "magnetisation_T": 0.03, "site_moments_μB": {"Hf": -0.08, "Ti": -0.5, "Fe1": -0.4, "Fe2": 0.87}, "spin_polarisation_at_fermi_level_percent": 39, "with_spin_orbit": {"sizes_of_spin_moments_μB": {"Ti": 0.5, "Fe": {"from": 0.35, "to": 0.86}}, "net_spin_moment_μB_per_formula_unit": 0.25}, "without_it_on_the_same_k_points": {"sizes_of_spin_moments_μB": {"Ti": 0.51, "Fe": {"from": 0.38, "to": 0.88}}, "net_spin_moment_μB_per_formula_unit": 0.25}, "list_of_orders": [{"order": "spins opposed in all of the Fe2–Fe2 pairs at 2.87 Å (no moment on Ti and 0.9 μB on only 2/3 of the Fe)", "energy_meV_per_magnetic_atom": -0.3}, {"order": "the ground state's order (spins opposed in all of the Fe2–Ti pairs at 2.61 Å, none of the Fe2–Fe2 pairs at 2.87 Å and none of the Fe1–Fe1 pairs at 3.08 Å)", "energy_meV_per_magnetic_atom": 0}, {"order": "spins opposed in none of the Fe2–Fe2 pairs at 2.87 Å and half of the Fe1–Fe1 pairs at 3.08 Å (no moment on Ti)", "energy_meV_per_magnetic_atom": 2.5}]}, "structure": {"cell": {"a": 3.081, "c": 9.179}, "sites": [["Hf", "2g", 0, 0, 0.3284], ["Ti", "1a", 0, 0, 0], ["Fe", "1d", 0.5, 0.5, 0.5], ["Fe", "2h", 0.5, 0.5, 0.1565]], "relaxed_in": "r²SCAN", "starting_structure": "a calculated one from the Alexandria database"}, "ground_state": {"method": "r²SCAN", "program": "dft", "energy_above_hull_meV_per_atom": 74}, "notes_on_the_results": {"notes": ["Another order lies about as low in the rougher runs, and the net moment is small, so the kind of order isn't decided.", "By their coarse meshes of k-points, the list's energies can be several meV off.", "Spins are opposed in all of the Fe2–Ti pairs at 2.61 Å and in none of the Fe2–Fe2 pairs at 2.87 Å. DFT often gives a metal weak moments that the real one lacks, so this one's may not be real.", "This is the lowest state found from 21 collinear starts. The list's distances and energies, per magnetic atom, are from rougher runs with fewer k-points, on the structure relaxed from parallel spins. The differences below zero are too small for those runs to tell, and the lowest had no final run. Some spins of a parallel start turned over by themselves, so there is no relaxed parallel state to compare with. The list leaves out further states, from +4.5 up. The atoms that count as magnetic here are all of the Ti and 2/3 of the Fe."]}}